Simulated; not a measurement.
{"material": "amorphous SiO₂/largely crystalline HfO₂ with an oxide layer of 50% P and 50% Tc", "family": "dipole layers between amorphous silica and largely crystalline hafnia", "design": {"dopant": "P", "codopant": "Tc", "share": 50}, "added_cations_1e14_per_cm2": {"P": 3.63, "Tc": 3.63}, "method": "Learned potentials made this structure. NEP89 quenched the two films, and PET-MAD relaxed them, and then, with every mass set to 25 u, melted the middle of the stack at 5000 K, held it at 3200 K for 4.5 ps, cooled it to 1400 K in 9 ps and then to 100 K, and relaxed it. r²SCAN at 500 eV (PAW, Γ point, dipole correction) then relaxed it for up to 12 steps, towards 0.12 eV/Å. Atoms tagged 0 stayed where the potentials put them, and those tagged 2 moved as one body. The undoped stacks' and crystalline oxides' values were calculated beforehand in the DFT code, with the same PAW files. A threshold shift is the vacuum step of a blank, which is the same stack with a layer of HfO₂, less this stack's. In trials with P alone, no chain of bonds joined the silica to the hafnia in 3 of 16 cells. The shift of such a cell is that of two separate faces with the oxide between them, and not of a bonded gate stack. In trials with Tc alone, no chain of bonds joined the silica to the hafnia in 8 of 11 cells. The shift of such a cell is that of two separate faces with the oxide between them, and not of a bonded gate stack.", "check_against_measurements": {"summary": "This method missed its check against measured shifts twice. At first, against the stack with no layer, only three of La, Al, Y, Mg and Sc had the right sign, where four were asked. The blank was brought in after that, and Ti, Ta, Sr and three lanthanides were tried, the last with Y standing in for them in the melt. Differences between layers were then 0.32 V off (root mean square), where 0.25 was allowed and predicting no change gives 0.44. Against the blank, ten of the 11 shifts were too negative, and two of the three measured as positive weren't reproduced. The most negative shift was about twice the largest reported for it, and for the four new elements with negative measured shifts, differences were no better than predicting none. So the check supports a large change's direction, and not its size. Most measured doses are unknown, and two values are inferred from abstracts. The other elements, and the gap, thickness and energy, are unchecked.", "properties": {"threshold shift": {"bar": "missed, with differences between layers 0.32 V off, where 0.25 was allowed and predicting no change gives 0.44, and two of three measured positive shifts not reproduced", "least_change_taken_as_resolved": "0.75 V"}}}, "limits": "There is no silicon channel, gate metal or fixed charge, and the layer was put at the interface by hand. The potentials have no explicit long-range electrostatics. PET-MAD's energies favour large dipoles more than r²SCAN's do, so it probably exaggerates differences between layers. The slab's free faces can set its gap. The melt's height is fixed by an assumed volume for each oxide, which the added thickness mostly repeats.", "zero_of_the_shifts": "The blank only adds HfO₂ to HfO₂, which should shift nothing, yet its vacuum step lies 0.26 ± 0.05 V from that of the stack with no layer, for an unknown cause. So the zero of these shifts is unsure by about that much, and those from the blank were mostly more negative than the measured ones.", "failed": "Only 87 of the 128 cells gave a value, which is too few for a fair mean. Left out: 39 because the gap was under 0.2 eV; 1 because two atoms came too close in each of three melts; 1 because an atom of the melt reached an outer face.", "run_times": ["melt and quench of 2 cells with the learned potential PET-MAD, 64 runs (176 atoms): 3,109 to 8,227 s each on 4 vCPUs (AMD EPYC, Intel Xeon).", "r²SCAN relaxation, 126 runs (176 atoms): 161 to 2,006 s each on 16 vCPUs (AMD EPYC, Intel Xeon).", "HSE06 single point, 3 runs (176 atoms): 823 to 1,023 s each on 16 vCPUs (AMD EPYC)."]}